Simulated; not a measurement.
{"conductor": "NiSi (MnP type)", "space_group": "Pnma", "boundary": "(110) twin boundary", "disorientation_deg": 67, "guest": "Mo in place of Si", "series": ["The resistance that guests add to the (110) twin boundary of NiSi (MnP type)", "The resistance that Mo adds to conductors' grain boundaries"], "method": "Landauer transmission at zero bias between two semi-infinite perfect crystals, from plane-wave PAW DFT in our DFT code, in r²SCAN, PBEsol and LAK (the meta-GGA of Lebeda, Aschebrock and Kümmel), all on one structure. The junction's potential comes from a slab of 138 atoms, with about 15 Å or more of each crystal, k-points that span 38 Å or more, a Gaussian smearing of 0.1 eV and no search for lower electronic states. Each crystal's potential comes from a bulk run of its own. The plane waves fade out smoothly around 480 eV in r²SCAN, 360 eV in PBEsol and 570 eV in LAK. The conductance per area, G, is averaged over the electrons' energies at 300 K, with the atoms at rest, and is summed over 891 inequivalent k-points in r²SCAN, which the program refined. With G₁ and G₂ the perfect crystals' ballistic conductances, the specific resistance is 1/G − (1/G₁ + 1/G₂)/2, a formula that takes the arriving electrons' directions to be randomised. 1 fΩ m² is 10⁻¹⁵ Ω m². Those sizes and methods are of the cell with 2.94 guests per nm². The clean boundary has the same cutoffs, in its own repeat.", "structure_found_by": "The clean boundary is flat, ordered and at 0 K. 999 trials on interatomic potentials, ranked by the learned potential PET-MAD, proposed its forms, at the crystal's own composition. r²SCAN relaxed the best in a periodic bicrystal, whose boundaries are about 13 Å apart, and this is the lowest that ended soundly, or the simplest that ties with it. It was then set between two perfect crystals at r²SCAN's lattice, which were held at the offset of that bicrystal's grains, and r²SCAN relaxed the 18 Å between them again, in a slab with about 7 Å or more of each. At 1.47 guests per nm², a learned potential proposed the guest's sites, r²SCAN relaxed 5 of them, and the lowest sound one was taken. Each denser cell starts from that site in a smaller repeat, with no new search, so it needn't be the lowest form at its coverage, and whether it would form wasn't calculated. Every cell was relaxed as a bicrystal with guests at one of its two boundaries, whose grains could part and slide, and then between perfect crystals as the clean one was. The guests are an ordered array, and not a random one. The dilute guest had no moment over 0.1 μB, so no cell has spin.", "tests": "On 15 ordered grain boundaries in 11 conductors, 25 Å of each crystal in the slab changed the resistance by at most 0.5%. Relaxing a region about 10 Å thicker around each of those boundaries changed its resistance by at most 2%. As a second code, SIESTA with TBtrans repeated 200 of our smaller ordered boundaries in PBEsol, on the same structures and by the same formula. Of those, 95 had a guest, and 183 were drawn at random. It gave no result on 2 more. Our DFT code's whole resistance differed from SIESTA's by a median 1.3%, and by at most 20%. In seven null tests, in which the guest was the host's own atom in a shaken supercell, the resistance came within 1.5% of the clean boundary's, and our margin for a real change is twice that. Without the refined run, what the guests add in the main method moved by a median 0.2% of the clean boundary's resistance, and by at most 3%, in 51 cells of 19 cases. A null test at copper's coherent twin was then 3.6% off, so without that run the margin is 7% at a boundary that reflects under a tenth.", "lab_check": "We found no usable measurement of what a known amount of an impurity adds to a boundary's resistance. On elemental metals' clean boundaries this method missed its lab check, as in earlier studies, since real polycrystals resisted up to several times as much.", "the_dilute_site": {"about": "In r²SCAN, PBEsol and RPBE, on r²SCAN's structures, scaled to each method's lattice, at a fixed length and at 0 K. A negative energy favours the boundary over the guest's lowest such site in the bulk. In 20 tests, twice the area moved such an energy by about 0.04 eV on average (3 to 6% of the mean size), and by 0.2 eV at most. The lab check above isn't of these energies.", "sort": "in place of Si", "distance_from_the_boundary's_plane_A": 0.24, "segregation_energy_eV": {"r²SCAN": -1.3, "PBEsol": -1.3, "RPBE": -1.3}}, "by_coverage": [{"guests_per_nm2": 1.47, "guests'_spacing_along_their_rows_and_between_those_A": [8.3, 8.2], "doubts": ["Some of these results are doubtful; see the notes after them."], "results": {"r²SCAN": {"specific_resistance_fOhm_m2": 1.67, "conductance_per_fOhm_m2": 0.3007, "perfect_crystal's_ballistic_conductance_per_fOhm_m2": 0.605, "percent_of_channels_reflected": 50.3, "program's_estimate_of_the_k_sum's_error_in_the_conductance_percent": 0.9}, "PBEsol": {"specific_resistance_fOhm_m2": 1.64, "conductance_per_fOhm_m2": 0.307, "perfect_crystal's_ballistic_conductance_per_fOhm_m2": 0.617, "percent_of_channels_reflected": 50.3, "program's_estimate_of_the_k_sum's_error_in_the_conductance_percent": 0.9}, "LAK": {"specific_resistance_fOhm_m2": 1.7, "conductance_per_fOhm_m2": 0.2972, "perfect_crystal's_ballistic_conductance_per_fOhm_m2": 0.599, "percent_of_channels_reflected": 50.4, "program's_estimate_of_the_k_sum's_error_in_the_conductance_percent": 0.8}}, "clean_boundary's_specific_resistance_fOhm_m2": {"r²SCAN": 1.17, "PBEsol": 1.15, "LAK": 1.19}, "added_resistance_fOhm_m2": {"r²SCAN": 0.5, "PBEsol": 0.49, "LAK": 0.51}, "added_as_percent_of_the_clean": {"r²SCAN": 43, "PBEsol": 43, "LAK": 43}, "agreement": "All 3 methods with a value have it raise the resistance, by 43%.", "in_r²SCAN": {"guest's_neighbours_within_1.25_times_its_shortest_bonds_A": {"Si": [2.38, 2.53, 2.64], "Ni": [2.46, 2.53, 2.55, 2.58, 2.58, 2.67, 2.76]}, "widening_over_the_clean_boundary_A": 0.06, "grains'_slide_from_the_start_A": 0.03, "largest_change_in_a_distance_under_3.5_A_from_the_start_A": 0.03, "guest's_Bader_charge_e": 0.59}, "notes_on_the_results": {"doubts": ["In r²SCAN and PBEsol and LAK this cell or the clean one lacks the second, refined self-consistent run, so their difference is less sure."]}}, {"guests_per_nm2": 2.94, "guests'_spacing_along_their_rows_and_between_those_A": [5.6, 6.1], "doubts": ["Some of these results are doubtful; see the notes after them."], "results": {"r²SCAN": {"specific_resistance_fOhm_m2": 2.07, "conductance_per_fOhm_m2": 0.2686, "perfect_crystal's_ballistic_conductance_per_fOhm_m2": 0.605, "percent_of_channels_reflected": 55.6, "program's_estimate_of_the_k_sum's_error_in_the_conductance_percent": 0.7}, "PBEsol": {"specific_resistance_fOhm_m2": 1.98, "conductance_per_fOhm_m2": 0.2772, "perfect_crystal's_ballistic_conductance_per_fOhm_m2": 0.616, "percent_of_channels_reflected": 55.0, "program's_estimate_of_the_k_sum's_error_in_the_conductance_percent": 0.7}, "LAK": {"specific_resistance_fOhm_m2": 2.13, "conductance_per_fOhm_m2": 0.2631, "perfect_crystal's_ballistic_conductance_per_fOhm_m2": 0.6, "percent_of_channels_reflected": 56.2, "program's_estimate_of_the_k_sum's_error_in_the_conductance_percent": 0.8}}, "clean_boundary's_specific_resistance_fOhm_m2": {"r²SCAN": 1.17, "PBEsol": 1.15, "LAK": 1.19}, "added_resistance_fOhm_m2": {"r²SCAN": 0.9, "PBEsol": 0.84, "LAK": 0.95}, "added_as_percent_of_the_clean": {"r²SCAN": 77, "PBEsol": 73, "LAK": 80}, "agreement": "All 3 methods with a value have it raise the resistance, by 73% to 80%.", "in_r²SCAN": {"guest's_neighbours_within_1.25_times_its_shortest_bonds_A": {"Si": [2.38, 2.51, 2.64], "Ni": [2.48, 2.58, 2.6, 2.61, 2.67, 2.69, 2.76]}, "widening_over_the_clean_boundary_A": 0.11, "grains'_slide_from_the_start_A": 0.14, "largest_change_in_a_distance_under_3.5_A_from_the_start_A": 0.19, "guest's_Bader_charge_e": 0.57}, "notes_on_the_results": {"doubts": ["In r²SCAN and PBEsol and LAK this cell or the clean one lacks the second, refined self-consistent run, so their difference is less sure."]}}], "the_boundary": {"about": "In r²SCAN, for the clean boundary in the periodic bicrystal. A bond joins unlike atoms within 2.94 Å. An atom is disturbed if its neighbours lie, as a root mean square, over a tenth of the shortest bond from their places in either grain.", "lattice_constants_A": [5.111, 3.345, 5.569], "energy_J_m2": 0.647, "excess_volume_A3_per_A2": -0.05, "repeat's_area_A2": 34.0, "the_boundary's_plane_is": "a glide plane", "disturbed_atoms_per_nm2": 35.3, "net_bonds_missing_per_nm2": 0.0, "shortest_distances_A": {"bicrystal": {"Ni–Ni": 2.6, "Ni–Si": 2.25, "Si–Si": 2.5}, "bulk": {"Ni–Ni": 2.64, "Ni–Si": 2.26, "Si–Si": 2.65}}}, "structure_at_2.94_guests_per_nm2": {"guest's_place_among_the_atoms_between_counted_from_0": 24, "repeat_in_the_plane_A": [[5.5689, 0.0, 0.0], [0.0, 6.1081, 0.0]], "lower_crystal": {"fills_the_heights_below_A": 3.458, "vectors_A": [[5.5689, 0.0, 0.0], [0.0, 6.1081, 0.0], [0.0, -1.8314, 2.7987]], "atoms_A": [["Ni", 8.01, 5.062, 5.579], ["Ni", 5.225, 6.219, 8.334], ["Ni", 5.906, 8.357, 9.734], ["Ni", 8.69, 7.2, 6.978], ["Si", 4.638, 5.793, 6.057], ["Si", 7.422, 5.487, 7.855], ["Si", 9.278, 7.625, 9.255], ["Si", 6.494, 7.932, 7.457]]}, "atoms_between_A": [["Si", 3.709, 5.185, 3.66], ["Ni", 0.338, 5.91, 4.134], ["Ni", 3.124, 2.931, 4.174], ["Si", 0.927, 3.664, 4.665], ["Si", 1.854, 1.213, 5.043], ["Ni", 5.224, 1.954, 5.521], ["Ni", 2.44, 5.065, 5.585], ["Si", 4.644, 5.783, 6.053], ["Si", 3.704, 3.354, 6.467], ["Ni", 0.331, 4.07, 6.965], ["Ni", 3.131, 1.1, 6.96], ["Si", 0.947, 1.833, 7.423], ["Si", 1.834, 5.506, 7.847], ["Ni", 5.244, 0.135, 8.3], ["Ni", 2.441, 3.249, 8.402], ["Si", 4.625, 4.054, 8.911], ["Si", 3.753, 1.56, 9.182], ["Ni", 0.334, 2.348, 9.637], ["Ni", 3.111, 5.471, 9.713], ["Si", 0.857, 6.086, 10.317], ["Si", 1.9, 3.819, 10.697], ["Ni", 2.384, 1.555, 10.96], ["Ni", 5.188, 4.276, 11.272], ["Si", 4.609, 2.026, 11.526], ["Mo", 3.452, 5.905, 12.347], ["Ni", 0.455, 0.5, 12.532], ["Ni", 3.062, 3.355, 12.637], ["Si", 0.907, 2.67, 13.07], ["Si", 1.649, 4.998, 13.614], ["Ni", 5.096, 4.332, 13.917], ["Ni", 2.345, 1.284, 14.141], ["Si", 4.608, 0.533, 14.455], ["Si", 3.637, 2.948, 14.931], ["Ni", 0.246, 2.233, 15.392], ["Ni", 3.053, 5.228, 15.409], ["Si", 0.797, 4.483, 15.9], ["Si", 1.765, 0.815, 16.326], ["Ni", 5.131, 0.108, 16.766], ["Ni", 2.345, 3.085, 16.824], ["Si", 4.542, 2.359, 17.316], ["Si", 3.612, 4.81, 17.687], ["Ni", 0.243, 4.076, 18.18], ["Ni", 3.027, 0.954, 18.24], ["Si", 0.824, 0.222, 18.7], ["Si", 1.75, 2.665, 19.103], ["Ni", 5.126, 1.932, 19.585], ["Ni", 2.344, 4.92, 19.618], ["Si", 4.537, 4.188, 20.099], ["Si", 3.615, 0.517, 20.505], ["Ni", 0.243, 5.896, 20.978], ["Ni", 3.026, 2.771, 21.016], ["Si", 0.83, 2.045, 21.501]], "upper_crystal": {"fills_the_heights_above_A": 21.697, "vectors_A": [[-5.5689, 0.0, 0.0], [0.0, -6.1081, 0.0], [0.0, 1.8314, 2.7987]], "atoms_A": [["Ni", -2.547, 0.937, 18.22], ["Ni", 0.238, -0.22, 20.975], ["Ni", -0.443, -2.358, 22.375], ["Ni", -3.227, -1.201, 19.619], ["Si", 0.825, 0.205, 18.699], ["Si", -1.959, 0.512, 20.497], ["Si", -3.815, -1.626, 21.896], ["Si", -1.03, -1.933, 20.098]]}}, "run_times": ["r²SCAN relaxation between two leads, in our DFT code (92 atoms): 12 s on one H200.", "r²SCAN relaxation of a bicrystal and its third vector, in our DFT code (144 atoms): 214 s on 32 vCPUs (AMD EPYC 9755).", "r²SCAN relaxation of a bicrystal and its third vector, in our DFT code (144 atoms): 18 s on one H200.", "r²SCAN relaxation between two leads, in our DFT code, 2 runs (92 to 184 atoms): 201 to 239 s each on 32 vCPUs (AMD EPYC, AMD EPYC 9755).", "r²SCAN transmission in our DFT code, 2 runs (138 to 276 atoms): 126 to 296 s each on one H100.", "PBEsol transmission in our DFT code, 2 runs (138 to 276 atoms): 134 to 229 s each on one H100.", "LAK transmission in our DFT code, 2 runs (138 to 276 atoms): 235 to 529 s each on one H100.", "r²SCAN transmission in our DFT code (138 atoms): 1,313 s on 32 vCPUs (AMD EPYC).", "PBEsol transmission in our DFT code (138 atoms): 1,944 s on 32 vCPUs (Intel Xeon).", "LAK transmission in our DFT code (138 atoms): 4,557 s on 32 vCPUs (Intel Xeon).", "r²SCAN relaxation of a bicrystal and its third vector, in our DFT code, 2 runs (72 atoms): 42 to 159 s each on 16 vCPUs (AMD EPYC, Intel Xeon)."]}